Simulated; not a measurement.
{"formula": "Rb2LiGaF6", "space_group": "R-3m", "property": "surface energy and band edges", "of": {"face": "(0 1 -1 2)", "termination": "Rb, with F at 0.22 Å beneath it as cut"}, "method": {"name": "r²SCAN on a slab, with HSE06 for the band edges that are marked so", "program": "dft", "known_error": "In our tests on ten faces, ionisation energies were on average 0.4 eV off in HSE06 and 0.8 in r²SCAN, and up to 1.1 and 1.7 too low (MgO), and seven faces' affinities 0.3 and 0.4 eV off on average, and up to 0.9 and 1.2; the surface energy is untested."}, "notes": ["The band edges are the crystal's own, and leave out the face's states in the gap.", "The cut breaks 27.3 Rb–F (2.86 to 3.08 Å) and 3.4 Li–F (2.02 Å) bonds per nm², for the two new faces together.", "The slab is bare and stoichiometric. A learned potential (PET-OMat) chose its cut and starting positions, from which r²SCAN relaxed it, with its middle held. A reconstruction may have been missed.", "The remaining notes are on the crystal's structure and ground state.", "The gap of a halide in r²SCAN is typically 25 to 35% too narrow, by our tests."], "caution": "Some of these results are doubtful; see the notes after them.", "structure": {"cell": {"a": 5.839, "c": 28.397}, "sites": [["Rb", "6c", 0, 0, 0.1275], ["Rb", "6c", 0, 0, 0.2833], ["Li", "6c", 0, 0, 0.4039], ["Ga", "3a", 0, 0, 0], ["Ga", "3b", 0, 0, 0.5], ["F", "18h", 0.1481, 0.8519, 0.4593], ["F", "18h", 0.1559, 0.8441, 0.0381]], "relaxed_in": "r²SCAN", "starting_structure": "a measured one from the Crystallography Open Database", "slab": {"atoms": 100, "thickness_A": 23.8, "surface_cell": {"a": 5.84, "b": 10.05, "gamma": 90.0}}}, "values": {"surface_energy_J_per_m2": 0.34, "ionisation_energy_eV": 7.44, "electron_affinity_eV": -0.03, "ionisation_energy_hse06_eV": 8.58, "electron_affinity_hse06_eV": -0.32, "filled_surface_states_above_valence_top_eV": 0.2, "tensile_surface_stress_averaged_over_directions_N_per_m": 0.3, "outer_atoms_move_out_from_slab_middle_A": {"Rb": -0.2}}, "ground_state": {"method": "r²SCAN", "program": "dft", "energy_above_hull_meV_per_atom": 0, "magnetic_order": "none"}, "notes_on_the_results": {"notes": ["The gap is wider than any in our tests, so the band edges may be off by more than in those."]}, "run_times": {"this_property": ["The learned potential PET-OMat, first guess at the structure, which DFT may not use (20 atoms): 14 s on 4 vCPUs (AMD EPYC).", "The learned potential PET-OMat, screening and relaxations of candidate slabs, 4 runs: from 91 s (at most 128 atoms, 1 face) to 12 min (at most 128 atoms, 14 faces) on 16 vCPUs, summing to 21 min.", "r²SCAN relaxation in a fixed cell, 2 runs (6 k-points, cell with vacuum): 4 s (60 atoms, 5 steps) and 5 s (100 atoms, 4 steps) on one H100 GPU.", "r²SCAN relaxation in a fixed cell, 4 runs (cell with vacuum): from 45 s (80 atoms, 6 k-points, 5 steps) to 91 s (120 atoms, 6 k-points, 5 steps) on 16 vCPUs (Intel Xeon), summing to 4.1 min.", "r²SCAN single point, 7 runs (cell with vacuum): from 29 s (60 atoms, 8 k-points) to 72 s (120 atoms, 8 k-points) on 16 vCPUs (Intel Xeon), summing to 5.3 min.", "r²SCAN single point, 4 runs: from 18 s (20 atoms, 36 k-points) to 54 s (60 atoms, 6 k-points, cell with vacuum) on 4 vCPUs, summing to 2.4 min.", "r²SCAN single point, 2 runs (8 k-points, cell with vacuum): 4 s (100 atoms) and 6 s (120 atoms) on one H100 GPU.", "r²SCAN single point with band energies, 3 runs (cell with vacuum): from 86 s (100 atoms, 8 k-points, bands at 18 k-points) to 3.6 min (120 atoms, 8 k-points, bands at 18 k-points) on 16 vCPUs (Intel Xeon), summing to 7.0 min.", "r²SCAN single point with band energies, 2 runs (20 atoms, bands at 1 k-point): 3 s (25 k-points) and 7 s (36 k-points) on 4 vCPUs.", "HSE06 single point, 4 runs: from 11 s (20 atoms, 25 k-points) to 2.8 min (80 atoms, 4 k-points, cell with vacuum) on 16 vCPUs, summing to 6.7 min.", "Together these used 12 vCPU-hours and 19 s of an H100.", "These runs were for 3 cuts of its faces together."]}}